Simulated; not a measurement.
{"formula": "Cu2Zn0.333Mg0.667SiSe4", "space_group": "Pmn2_1", "property": "random alloy", "of": {"alloy": "Cu2Zn1-xMgxSiSe4", "x": 0.667}, "method": {"name": "r²SCAN on a special quasirandom cell of 96 atoms, at 0 K and without the entropy of mixing; the gap is HSE06's without spin–orbit coupling, self-consistent on one k-point, plus what a dense mesh adds in the end members, and with degenerate band edges averaged", "program": "The DFT code, and icet 4.0 for the arrangement", "known_error": "In our tests on 80 compounds of Cu or Ag, HSE06 missed the measured gap by 0.35 eV on average, and was usually too narrow."}, "notes": ["A point with no name holds a band edge of an end member, and in the alloy may lie on a valley's slope.", "The gap with spin–orbit coupling is HSE06's, less the 0.02 eV that the coupling takes from the end members' gaps in r²SCAN, in proportion.", "In our tests two codes' mixing energies differed by up to 1.3 meV per atom, which here would be 0.05 eV in the interaction parameter.", "The cell holds only 4 Zn atoms, so it is a rough stand-in for a random alloy, above all for the bowing.", "The distances are means over each shared site's 4 nearest atoms.", "The formation energy is relative to fcc Cu, hcp Mg, hcp Zn, diamond Si and trigonal Se.", "Coordinates of k are in the reciprocal axes of the conventional cell."], "structure": {"cell": {"a": 7.879, "b": 6.778, "c": 6.495}, "sites": [["Cu", "4b", 0.2476, 0.1755, 0], [{"Zn": 0.333, "Mg": 0.667}, "2a", 0, 0.3469, 0.4892], ["Si", "2a", 0, 0.6738, 0.9909], ["Se", "2a", 0, 0.3519, 0.882], ["Se", "2a", 0, 0.6914, 0.345], ["Se", "4b", 0.2343, 0.8397, 0.8687]], "relaxed_in": "r²SCAN", "starting_structure": "one between the relaxed Cu2ZnSiSe4 and Cu2MgSiSe4, both begun in the structure of Cu2ZnSiSe4, which is a calculated one from the Materials Project"}, "values": {"band_gap_eV": 1.92, "band_gap_with_spin_orbit_eV": 1.9, "gap_type": "direct", "valence_top_at": "Γ", "conduction_bottom_at": "Γ", "gaps_to_the_conduction_edge_at_other_points_eV": {"near k = (0, 0, 0.4)": 2.34}, "bowing_at_this_x_eV": 0.19, "end_members_gaps_in_this_structure_eV": {"Cu2ZnSiSe4": 1.68, "Cu2MgSiSe4": 2.1}, "mixing_energy_meV_per_atom": 1.2, "interaction_parameter_eV_per_shared_site": 0.042, "formation_energy_eV_per_atom": -0.589, "density_g_per_cm3": 4.87, "volume_Å3_per_atom": 21.68, "volume_above_vegards_law_percent": 0.0, "mean_nearest_neighbour_distances_Å": {"Zn–Se": 2.49, "Mg–Se": 2.58}}, "ground_state": {"method": "r²SCAN", "program": "dft", "energy_above_hull_meV_per_atom": 13}, "notes_on_the_results": {"notes": ["Among measured and predicted phases the hull is of Cu3SiSe4 (I-42m), Mg2SiSe4 (Pnma), ZnSe (F-43m), Cu4Si (P2_13) and SiSe2 (P2_1/c), and lies 12 meV per atom below the end members in this structure, from which the mixing energy is taken.", "The structure is the supercell's average, in Cu2ZnSiSe4's symmetry, and the atoms lie up to 0.10 Å from its sites. A learned potential took the relaxation's first steps, and DFT finished it.", "The SiSe₂ on the hull lies 9 meV per atom below a measured form, which is in space group Ibam (COD 2107125)."]}, "run_times": {"this_property": ["r²SCAN single point, 3 runs (16 atoms): from 18 s (128 k-points) to 59 s (120 k-points) on 4 vCPUs, summing to 1.7 min.", "r²SCAN relaxation (16 atoms, 54 k-points, 5 steps): 54 s on 4 vCPUs (Intel Xeon 6975P-C).", "r²SCAN single point with band energies (16 atoms, 72 k-points, bands at 92 k-points): 1.9 min on 4 vCPUs (Intel Xeon 6975P-C).", "r²SCAN single point with band energies (16 atoms, 72 k-points, bands at 4 k-points): 8 s on 16 vCPUs (AMD EPYC).", "The learned potential PET-MAD, first guess at the structure, which DFT may not use (16 atoms): 51 s on 4 vCPUs (AMD EPYC).", "r²SCAN single point, 4 runs (16 atoms): from 33 s (48 k-points) to 39 s (120 k-points) on 4 vCPUs (AMD EPYC), summing to 2.4 min.", "r²SCAN relaxation (16 atoms, 36 k-points, 5 steps): 27 s on 4 vCPUs (AMD EPYC).", "r²SCAN relaxation (96 atoms, 2×2×2 k-mesh, 4 steps): 2.2 min on 16 vCPUs (AMD EPYC).", "r²SCAN single point with band energies, 2 runs: 24 s (16 atoms, 36 k-points, bands at 66 k-points) and 41 s (96 atoms, 1 k-point, bands at 3 k-points) on 16 vCPUs.", "r²SCAN single point with band energies, 3 runs (16 atoms): from 14 s (6 k-points, bands at 3 k-points) to 16 s (36 k-points, bands at 4 k-points) on 4 vCPUs (AMD EPYC), summing to 44 s.", "The learned potential PET-MAD, relaxations of the shaken end members, with the choice of their supercell (96 atoms): 58 s on 4 vCPUs (AMD EPYC).", "HSE06 single point with band energies, 4 runs (16 atoms, bands at 3 k-points): from 31 s (6 k-points) to 47 s (54 k-points) on 16 vCPUs (AMD EPYC), summing to 2.6 min.", "icet and the learned potential PET-MAD, search for a special quasirandom structure, and its relaxation to start DFT from (96 atoms): 36 s on 4 vCPUs (AMD EPYC).", "r²SCAN+SOC single point with band energies, 2 runs (16 atoms, 6 k-points, bands at 3 k-points): 38 to 39 s each on 4 vCPUs (AMD EPYC).", "HSE06 single point with unfolded bands (96 atoms, 1 k-point, bands at 3 k-points): 34 min on 32 vCPUs (AMD EPYC).", "Together these used 20 vCPU-hours.", "Its runs, timed or not, include those on its pure end members."]}}